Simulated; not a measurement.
{"formula": "Ni6(P3O10)(P2O7)2", "space_group": "P2_1/m", "property": "magnetic ground state among collinear orders", "method": {"name": "r²SCAN+U (U = 2.4 eV on Ni)", "program": "dft", "known_error": "On oxides and halides with a U in our tests, it told rightly whether a magnet has a net moment or is an antiferromagnet in 158 of 184, missed measured ordered moments by 0.3 μB on average, and gave an order to 10 of 11 that really have none. Its competing phases and elements may have used any of our builds. Put on one zero, their energies agreed within 0.13 meV per atom in nine of ten, but about one magnetic run in fifty ended in another state."}, "notes": ["The moments are spins alone, and a site's is that within a sphere whose radius is about 0.4 of its atom's shortest bond.", "A label such as Ni1 counts that element's sites, in the structure's order.", "Moments that are too large can reverse the polarisation's sign, as they do in iron."], "caution": "Some of these results are doubtful; see the notes after them.", "values": {"magnetic_order": "ferromagnetic", "kind_of_order_is_decided_in_this_method": false, "net_moment_μB_per_formula_unit": 11.95, "magnetisation_T": 0.34, "site_moments_μB": {"Ni1": 1.76, "Ni2": 1.67, "Ni3": 1.73, "O1": 0.04, "O2": 0.04, "O3": 0.07, "O4": 0.06, "O5": 0.04, "O8": 0.04, "O9": 0.1, "O10": 0.04}, "spin_polarisation_at_fermi_level_percent": -2, "list_of_orders": [{"order": "parallel spins", "energy_meV_per_magnetic_atom": 0}, {"order": "spins opposed in none of the Ni2–Ni3 pairs at 3.06 Å, none at 3.23 Å, all of the Ni1–Ni1 pairs at 3.37 Å, none of the Ni2–Ni2 pairs at 4.08 Å and none of the Ni1–Ni2 pairs at 4.32 Å", "energy_meV_per_magnetic_atom": 0.3}, {"order": "spins opposed in none of the Ni2–Ni3 pairs at 3.06 Å, none at 3.23 Å, half of the Ni1–Ni1 pairs at 3.37 Å, half of the Ni2–Ni2 pairs at 4.08 Å and none of the Ni1–Ni2 pairs at 4.32 Å", "energy_meV_per_magnetic_atom": 0.7}, {"order": "spins opposed in all of the Ni2–Ni3 pairs at 3.06 Å, none at 3.23 Å, none of the Ni1–Ni1 pairs at 3.37 Å, none of the Ni2–Ni2 pairs at 4.08 Å and all of the Ni1–Ni2 pairs at 4.32 Å", "energy_meV_per_magnetic_atom": 8.5}]}, "structure": {"cell": {"a": 5.225, "b": 26.331, "c": 6.305, "beta": 107.32}, "sites": [["Ni", "4f", 0.154, 0.1861, 0.2693], ["Ni", "4f", 0.2335, 0.0545, 0.6937], ["Ni", "4f", 0.1704, 0.5996, 0.092], ["P", "2e", 0.5879, 0.25, 0.1018], ["P", "4f", 0.2821, 0.1697, 0.8019], ["P", "4f", 0.3159, 0.0257, 0.2049], ["P", "4f", 0.2909, 0.6073, 0.6304], ["O", "2e", 0.3978, 0.25, 0.241], ["O", "2e", 0.8854, 0.25, 0.2092], ["O", "4f", 0.0899, 0.1651, 0.9431], ["O", "4f", 0.1582, 0.1938, 0.5817], ["O", "4f", 0.1471, 0.05, 0.9866], ["O", "4f", 0.1137, 0.5941, 0.3946], ["O", "4f", 0.1867, 0.0314, 0.3872], ["O", "4f", 0.1199, 0.6243, 0.776], ["O", "4f", 0.4312, 0.1197, 0.7923], ["O", "4f", 0.394, 0.5288, 0.1689], ["O", "4f", 0.3994, 0.5528, 0.7307], ["O", "4f", 0.4811, 0.1412, 0.3667], ["O", "4f", 0.5313, 0.2031, 0.9417]], "relaxed_in": "r²SCAN+U (U = 2.4 eV on Ni)", "starting_structure": "a calculated one from the Materials Project"}, "ground_state": {"method": "r²SCAN+U", "program": "dft", "energy_above_hull_meV_per_atom": 29}, "notes_on_the_results": {"notes": ["By their coarse meshes of k-points, the list's energies can be several meV off.", "The polarisation is averaged over about 0.1 eV, and is negative since it favours the minority spin.", "The magnetic order is undecided, since the lowest states are too close to rank with confidence. One of them has opposed spins and no net moment, and the values are for another.", "No state is clearly lower than this one, of those found from 50 collinear starts. The list's distances and energies, per Ni, are from rougher runs with fewer k-points, on the structure relaxed from parallel spins. With the two compared states relaxed and with the full k-points, the best other state (spins opposed in none of the Ni2–Ni3 pairs at 3.06 Å, all at 3.23 Å, none of Ni1–Ni1 at 3.37 Å, all of Ni2–Ni2 at 4.08 Å and all of Ni1–Ni2 at 4.32 Å) lies 0.8 meV per Ni lower. That is so slight that parallel spins are shown by convention. The list leaves out further states, from +1.1 up.", "The electrons with a U may settle in several states, and this is the lowest that a search found in this cell.", "The ground state's Fermi level lies about 0.2 eV below a gap of about 3.4 eV, with 2 holes between them for every 74 atoms. A functional without exact exchange, or a high symmetry, can spread out a carrier that the real crystal traps. It isn't a half-metal: the minority spin has a gap of 3.51 eV, but the Fermi level lies 0.10 eV below it.", "The crystal comes out as a metal with its U, which suits insulators: a U favours moments, and an order of charges or orbitals that would open a gap can be missed."]}}